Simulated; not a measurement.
{"series": "Ions by the loss of Cp from MCp(CO)(NH3), in the gas", "what_changes": "the central atom, M", "about": "These values are gathered from the members' own records, and the series may have further members that aren't given here. A pair of members is compared in the methods that have both. The methods disagree on it if two put it in opposite orders, each by more than any stated margin, and it's otherwise too close to tell if one is within that margin. Signs are counted likewise. A percentage is null where the mean size is within the margin. Agreement between methods doesn't show that they're right.", "quantities": [{"quantity": "the threshold at 0 K of dissociative attachment, with the electron on what is lost, in eV"}, {"quantity": "the threshold at 0 K of dissociative ionisation, in eV", "methods_and_checks": ["A threshold is the least energy that an electron has to bring for the parts at rest, with no barrier or resonance calculated, and a negative one means that the step gives out energy. Single points in PySCF, in a triple-zeta basis with diffuse functions (quadruple zeta for CCSD(T)), on ωB97X-D3(BJ) structures, with a shared spin–orbit shift and, unless the value is vertical, zero-point energy. A member may never have been made. Each ion has the lowest form that any start reached. Other isomers weren't searched for, and may lie lower. The check that follows covers only the members that are marked as within it. On 16 measured thresholds of dissociative ionisation (of halomethanes, three hydrides and three carbonyls), ωB97M-V is off by a mean of 0.25 eV (2.1%), which passes the limit of 3% that was set beforehand, as do its trends."], "members": [{"member": "e⁻ + MnCp(CO)(NH3) → Mn(CO)(NH3)⁺ + Cp + 2 e⁻", "note": "The methods disagree on the spin of MnCp(CO)(NH3): the singlet is lower in B2GP-PLYP-D3(BJ), by up to 0.38 eV. The relaxed MnCp(CO)(NH3) is taken as the triplet in every method. The quintet of MnCp(CO)(NH3) lies too close to its triplet to be sure of its spin. Its own record has more doubts.", "ωB97M-V": 8.65, "PBE0-D3(BJ)": 8.57, "r²SCAN-D4": 9.09, "B2GP-PLYP-D3(BJ)": 8.63}, {"member": "e⁻ + CoCp(CO)(NH3) → Co(CO)(NH3)⁺ + Cp + 2 e⁻", "note": "The methods disagree on the spin of CoCp(CO)(NH3): the singlet is lower in r²SCAN-D4 and B2GP-PLYP-D3(BJ), by up to 1.28 eV. The relaxed CoCp(CO)(NH3) is taken as the triplet in every method. In the reference determinant of B2GP-PLYP-D3(BJ), CoCp(CO)(NH3) is a mixture of spins (⟨S²⟩ is 2.51, against 2.00 for a pure triplet), which makes B2GP-PLYP-D3(BJ) less sure.", "ωB97M-V": 8.58, "PBE0-D3(BJ)": 8.64, "r²SCAN-D4": 8.96, "B2GP-PLYP-D3(BJ)": 8.05}, {"member": "e⁻ + IrCp(CO)(NH3) → Ir(CO)(NH3)⁺ + Cp + 2 e⁻", "ωB97M-V": 10.29, "PBE0-D3(BJ)": 10.4, "r²SCAN-D4": 10.45, "B2GP-PLYP-D3(BJ)": 10.83}], "agreement": {"margin": 0.05, "all methods": {"on_each_member's_sign": {"agree": 3, "disagree": 0}, "on_each_pair's_order": {"agree": 2, "disagree": 1}}, "PBE0-D3(BJ) against ωB97M-V": {"on_each_member's_sign": {"agree": 3, "disagree": 0}, "on_each_pair's_order": {"agree": 2, "disagree": 1}, "mean_difference": 0.03, "mean_absolute_difference_as_percent_of_the_mean_size": 0.9, "mean_absolute_difference_in_changes_between_members_as_percent_of_their_mean_size": 11.1}, "r²SCAN-D4 against ωB97M-V": {"on_each_member's_sign": {"agree": 3, "disagree": 0}, "on_each_pair's_order": {"agree": 3, "disagree": 0}, "mean_difference": 0.327, "mean_absolute_difference_as_percent_of_the_mean_size": 3.6, "mean_absolute_difference_in_changes_between_members_as_percent_of_their_mean_size": 16.4}, "B2GP-PLYP-D3(BJ) against ωB97M-V": {"on_each_member's_sign": {"agree": 3, "disagree": 0}, "on_each_pair's_order": {"agree": 3, "disagree": 0}, "mean_difference": -0.00333, "mean_absolute_difference_as_percent_of_the_mean_size": 4.0, "mean_absolute_difference_in_changes_between_members_as_percent_of_their_mean_size": 62.6}}}, {"quantity": "the threshold at 0 K of dissociative attachment, with the electron on what remains, in eV"}]}